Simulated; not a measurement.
{"formula": "Ba2MgIn2P4", "space_group": "C2/m", "property": "band gap", "method": {"name": "HSE06, without phonons or spin–orbit coupling, but for the values that name the coupling", "program": "dft", "known_error": "In our tests on 150 semiconductors to which it gave 1 to 4 eV, HSE06 missed the measured gap by 0.3 eV on average, and was up to about 1 eV too narrow in ionic ones."}, "notes": ["HSE06's band edges were sought on its k-mesh, at points where the ground state's bands lie at or near their edges, and where its own levels pointed to a narrower gap. So a place that symmetry doesn't fix is usually taken from those bands, and is only rough.", "Coordinates of k are in the reciprocal axes of the conventional cell."], "structure": {"cell": {"a": 16.054, "b": 4.069, "c": 7.398, "beta": 107.67}, "sites": [["Ba", "4i", 0.1194, 0, 0.5413], ["Mg", "2a", 0, 0, 0], ["In", "4i", 0.3354, 0, 0.9997], ["P", "4i", 0.2212, 0, 0.2142], ["P", "4i", 0.4848, 0, 0.2342]], "relaxed_in": "r²SCAN+rVV10", "starting_structure": "a calculated one from the Alexandria database"}, "values": {"band_gap_eV": 1.07, "gap_type": "indirect", "valence_top_at": "near k = (0, 0.37, 0)", "conduction_bottom_at": "zone-boundary point k = (1, 0, −0.5)", "least_direct_gap_eV": 1.49, "least_direct_gap_at": "zone-boundary point k = (1, 0, 0)", "band_gap_with_spin_orbit_eV": 1.08}, "ground_state": {"method": "r²SCAN+rVV10", "program": "dft", "energy_above_hull_meV_per_atom": 71, "band_gap_eV": 0.69, "magnetic_order": "none"}, "notes_on_the_results": {"notes": ["The gap with spin–orbit coupling is HSE06's, plus the 0.01 eV that the coupling adds to the gap in r²SCAN on this structure."]}, "run_times": {"this_property": ["HSE06 single point with band energies (9 atoms, 80 k-points, bands at 6 k-points): 29 s on 16 vCPUs (AMD EPYC).", "r²SCAN single point, 2 runs (9 atoms): 7 s (48 k-points) and 19 s (200 k-points) on 4 vCPUs (AMD EPYC).", "r²SCAN single point with band energies (9 atoms, 120 k-points, bands at 182 k-points): 15 s on 16 vCPUs (AMD EPYC).", "r²SCAN single point with band energies, 2 runs (9 atoms, 120 k-points): 12 s (bands at 15 k-points) and 16 s (bands at 37 k-points) on 4 vCPUs (AMD EPYC).", "r²SCAN+SOC single point with band energies (9 atoms, 80 k-points, with a search for the band edges over many further k-points): 17 s on 16 vCPUs (AMD EPYC).", "Together these used 20 vCPU-minutes.", "Of these, the runs added for a study of the band edges with spin–orbit coupling (methods run: r²SCAN, r²SCAN+SOC) used 12 vCPU-minutes.", "A calculation may also rest on runs that weren't added for it."]}}